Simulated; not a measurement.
{"kind": "a ferroelectric domain wall's energy and its barrier to moving", "material": "HfO₂", "phase": "the polar orthorhombic phase (Pca2₁), with its long axis a, its polar and spacer layers of oxygen stacked along b, and its polar axis c. Its non-polar parent is taken as the cubic fluorite", "condition": "on its own relaxed lattice", "wall": "180° wall on (100), with the tetragonal pattern reversed and the polar layers shifted by half a cell", "domains": "B is A under the operation (−a,−b,−c) about a cation's site of the cubic fluorite. The tetragonal pattern is the oxygen columns' alternating shift along a.", "route": "As the wall moves, each oxygen stays within its own tetrahedron of cations.", "method": "Plane-wave PAW DFT at 0 K, with no applied field and no zero-point energy, in our DFT code, whose builds are named with the runs below. The main method is r²SCAN+rVV10, on whose forces the structures were relaxed. The periodic cell has 120 sites and two walls, and is 52 Å long. Its first two vectors are the single domain's, and its third was free. The two domains were joined at a plane and relaxed. After a first, narrower search, the learned potential PET-MAD relaxed 180 shaken or shifted copies of one wall, in 2 rounds that each began from the lowest form so far. DFT relaxed 5 forms, that of the first search included, each with the second wall made an image of the first, and the wall's energy is half of the cell's excess. A form was barred if it changed the middle of a domain, moved the wall, left over 11.5 Å with no polar row or reversed the polarisation more than once. The step is a climbing elastic band of 16 images, on which one wall moves by 2.62 Å to its next like place, everywhere at once. PET-MAD relaxed 12 starting paths, and DFT 2 of them, with steps that the potential proposed. For those starts and steps, a rough term for long-range electric fields was added to the potential. r²SCAN and PBEsol each relaxed the main method's form again, on its own relaxed crystal's lattice, and its band too if that form lasted. The values in LDA and HSE06 are single points on the main method's structures, stretched to each one's own lattice, which tend to agree better than separate relaxations would. Our DFT code's energies are on a 4×4×1 k-mesh through Γ, where the relaxations had it shifted, at a cutoff of 540 eV (510 in HSE06). Its search for lower electronic states was on for each of those points, which were closed shells, without spin. A real wall moves far more easily, by small nuclei and with the help of heat.", "numerical_checks": "In a few early wurtzites and PbTiO₃, VASP's wall energies and barriers on the same structures lay within 3% of these. In 19 walls a search three times as wide changed no energy by over 0.1%, and lowered no barrier by over 3.4 mJ/m² (7%). In short cells of 17 wurtzites and PbTiO₃ the RPA's wall energies lay 3 to 14% over r²SCAN's, and its barriers within 9%. In AgI, CuI and CuBr its energies were 25 to 290% higher, and its barriers up to 41%. In nine fluorites its energies lay within 3%, but for the Pbca wall's, which were about 10 mJ/m² (35 to 71%) lower, and its barriers were up to 54% higher. In longer cells GaN's values moved by under 1%, and the energy and barrier of PbTiO₃'s 90° wall by 1.5 and 11%.", "series": ["Domain walls in HfO₂, on its own relaxed lattice, changing the wall", "The 180° wall on (100), with the tetragonal pattern reversed and the polar layers shifted by half a cell, moving so that each oxygen stays within its own tetrahedron of cations, in crystals of the fluorite family on their own lattices, changing the crystal"], "lab_check": "No measured wall energy, barrier or binding energy was found for HfO₂ or ZrO₂, so these values are unchecked. Of the first twelve 180° walls calculated in Hf₀.₅Zr₀.₅O₂, the main method's lowest is the one that is locally Pbca, which is the one that has been imaged (PMC8814215). That is a weak test, since earlier calculations agree. A preprint's line scans find more La at two of HfO₂'s walls than in the domains (arXiv:2603.15041), and our mark, set beforehand, was that La paired with a vacancy binds by over 0.05 eV at more than half of the walls. It does so at four of the six that were calculated, one of them by only 0.07 eV, and the other two give no binding, since the vacancy hops. That too is weak, as it tests only a sign, and our rule for telling a hop was settled after those runs.", "doubts": ["Some of these results are doubtful; see the notes after them."], "wall_energy_mJ_per_m2": {"r²SCAN+rVV10": 783.4, "r²SCAN": 758.3, "PBEsol": 718.5, "LDA": 755.0, "HSE06": 730.1}, "barrier_to_one_step_mJ_per_m2": {"r²SCAN+rVV10": 437.8, "r²SCAN": 460.2, "PBEsol": 405.7, "LDA": 374.7, "HSE06": 423.6}, "agreement": "The methods agree on the sign of the wall's energy, and span 8% of the largest value. The methods agree on the sign of the barrier, and span 19% of the largest value.", "frame": "The wall lies in the xy plane, with the domain A above it and B below, and a step moves it upwards, so that B grows. From the non-polar parent, A's cations are shifted against its anions towards +x, and B's towards −x, and at a 90° wall both towards +z as well. A row is a line of atoms along x.", "in_r²SCAN+rVV10": {"single_domain": {"lattice_Å": {"a": 5.231, "b": 5.018, "c": 5.043}, "change_of_polarisation_as_the_wall_passes_by_Berry_phases_µC_per_cm2": 108.0}, "expansion_across_the_wall_pm": -11, "offset_of_A's_cation_lattice_from_B's_along_x_and_y_pm": [47, 0], "rows_across_the_wall": {"columns": "element, height above the wall (Å), shift along x (Å) from the middle of its four cations in the cubic parent", "rows": ["O -7.8 0.006", "O -7.8 0.567", "O -5.2 0.015", "O -5.2 0.549", "O -2.6 -0.071", "O -2.6 0.241", "O 0.0 0.580", "O 0.0 -0.581", "O 2.6 -0.242", "O 2.6 0.071", "O 5.2 -0.548", "O 5.2 -0.015", "O 7.8 -0.567", "O 7.8 -0.006"]}, "bonds_and_charges": {"about": "An ion's neighbours are the counter-ions within 1.27 times the mean of its three shortest bonds.", "in_a_domain": {"O": {"least_and_most_Bader_charge": [-1.37, -1.36]}, "Hf": {"ions_by_number_of_neighbours": {"7": 4}, "shortest_mean_longest_bond_Å": [2.028, 2.143, 2.226], "least_and_most_Bader_charge": [2.73, 2.73]}}, "within_2.9_Å_of_the_wall": {"O": {"least_and_most_Bader_charge": [-1.39, -1.34]}, "Hf": {"ions_by_number_of_neighbours": {"7": 4}, "shortest_mean_longest_bond_Å": [2.011, 2.14, 2.329], "least_and_most_Bader_charge": [2.72, 2.73]}}, "the_same_at_the_top_of_the_step": {"Hf": {"ions_by_number_of_neighbours": {"7": 3, "8": 3}, "shortest_mean_longest_bond_Å": [2.038, 2.17, 2.484], "least_and_most_Bader_charge": [2.72, 2.76]}, "O": {"least_and_most_Bader_charge": [-1.38, -1.36]}}}, "step": {"wall's_area_in_the_cell_Å2": 25.3, "images'_energies_meV": [0, 8, 53, 213, 354, 251, 273, 517, 691, 501, 237, 213, 358, 304, 129, 36, 9, 0], "share_of_the_step's_dipole_by_formal_charges": [0.0, 0.01, 0.03, 0.08, 0.17, 0.08, 0.2, 0.35, 0.43, 0.6, 0.83, 0.99, 0.89, 0.93, 0.97, 0.99, 0.99, 1.0], "furthest_move": "O, by 1.30 Å", "order": "The cell's 4 moving rows go one after another.", "field_that_would_tilt_every_image_below_the_start_to_first_order_MV_per_cm": 70.0}}, "in_r²SCAN": {"lattice_Å": {"a": 5.246, "b": 5.03, "c": 5.059}, "change_of_polarisation_as_the_wall_passes_by_Berry_phases_µC_per_cm2": 104.2}, "in_PBEsol": {"lattice_Å": {"a": 5.228, "b": 5.018, "c": 5.042}, "change_of_polarisation_as_the_wall_passes_by_Berry_phases_µC_per_cm2": 108.7}, "band_edges": {"about": "On the k-mesh, with the potentials lined up in the middles of the domains.", "r²SCAN+rVV10": {"gap_of_a_single_domain_eV": 4.974, "gap_of_the_cell_with_walls_eV": 4.615, "shifts_of_its_valence_and_conduction_edges_eV": [0.36, 0.0]}, "HSE06": {"gap_of_a_single_domain_eV": 6.103, "gap_of_the_cell_with_walls_eV": 5.737, "shifts_of_its_valence_and_conduction_edges_eV": [0.37, 0.01]}}, "structure_in_r²SCAN+rVV10": {"about": "The atoms within 5.5 Å of the plane where the domains were joined, in Å.", "cell": [[5.043, 0.0, 0.0], [0.0, 5.018, 0.0], [0.0, 0.0, 52.088]], "atoms": ["O 1.734 3.367 -4.616", "O 1.196 1.008 -5.264", "O 3.736 1.000 -5.139", "Hf -0.052 2.381 -4.040", "Hf 2.419 0.069 -3.716", "O 1.536 4.074 -2.127", "O 4.059 3.863 -2.894", "O 1.241 1.463 -2.634", "O 3.729 1.311 -2.647", "Hf 0.019 0.168 -1.338", "Hf 2.797 2.661 -1.381", "O 0.814 4.527 0.432", "O 3.423 4.382 -0.301", "O 1.975 1.872 0.276", "O 4.584 2.019 -0.457", "Hf 0.335 2.677 1.314", "Hf 2.601 0.152 1.356", "O 1.669 3.819 2.622", "O 4.157 3.972 2.609", "O 1.339 1.354 2.869", "O 3.862 1.565 2.102", "Hf 0.407 -0.129 4.015", "Hf 2.980 2.577 3.691", "O 1.663 3.508 5.114", "O 4.202 3.516 5.239", "O 3.664 0.857 4.591"]}, "notes_on_the_results": {"doubts": ["In r²SCAN+rVV10, 1 of the forms relaxed into a barred structure that lies lower, so this wall is only metastable."]}, "run_times": ["r²SCAN+rVV10 relaxation of the unit cell in our DFT code, with starts or steps proposed by the learned potential PET-MAD, and its Berry phases (12 atoms): 73 s on 8 vCPUs (AMD EPYC).", "r²SCAN+rVV10 relaxations and elastic bands of a clean wall in our DFT code, with starts or steps proposed by the learned potential PET-MAD and a rough term for long-range fields (120 atoms): 4,475 s on 16 vCPUs (AMD EPYC).", "search for a wall's forms by the learned potential PET-MAD, with a rough term for long-range fields, 2 runs (120 atoms): 521 to 1,050 s each on 16 vCPUs (AMD EPYC, Intel Xeon).", "r²SCAN+rVV10 relaxation of a clean wall in our DFT code, with starts or steps proposed by the learned potential PET-MAD, 6 runs (120 atoms): 78 to 466 s each on 16 vCPUs (AMD EPYC, Intel Xeon).", "search for a wall's paths by the learned potential PET-MAD, with a rough term for long-range fields (120 atoms): 1,319 s on 16 vCPUs (Intel Xeon).", "r²SCAN+rVV10 elastic band of a clean wall in our DFT code, with starts or steps proposed by the learned potential PET-MAD and a rough term for long-range fields, 3 runs (120 atoms): 1,361 to 4,974 s each on 16 vCPUs (AMD EPYC).", "r²SCAN+rVV10 single points in our DFT code, with a search for lower electronic states (120 atoms): 660 s on 16 vCPUs (AMD EPYC).", "LDA relaxation of the unit cell in our DFT code, with starts or steps proposed by the learned potential PET-MAD, and its Berry phases (12 atoms): 55 s on 8 vCPUs (AMD EPYC).", "LDA single points in our DFT code, with a search for lower electronic states (120 atoms): 204 s on 16 vCPUs (AMD EPYC).", "HSE06 relaxation of the unit cell in our DFT code, with starts or steps proposed by the learned potential PET-MAD (12 atoms): 63 s on 8 vCPUs (AMD EPYC).", "HSE06 single points in our DFT code, with a search for lower electronic states (120 atoms): 130 s on one H100.", "r²SCAN relaxation of the unit cell in our DFT code, with starts or steps proposed by the learned potential PET-MAD, and its Berry phases (12 atoms): 61 s on 8 vCPUs (AMD EPYC).", "r²SCAN relaxations and elastic bands of a clean wall in our DFT code, with starts or steps proposed by the learned potential PET-MAD and a rough term for long-range fields (120 atoms): 4,722 s on 16 vCPUs (AMD EPYC).", "r²SCAN relaxation of a clean wall in our DFT code, with starts or steps proposed by the learned potential PET-MAD, 2 runs (120 atoms): 131 to 195 s each on 16 vCPUs (AMD EPYC, Intel Xeon).", "r²SCAN elastic band of a clean wall in our DFT code, with starts or steps proposed by the learned potential PET-MAD and a rough term for long-range fields (120 atoms): 2,236 s on 16 vCPUs (AMD EPYC).", "r²SCAN single points in our DFT code, with a search for lower electronic states (120 atoms): 702 s on 16 vCPUs (AMD EPYC).", "PBEsol relaxation of the unit cell in our DFT code, with starts or steps proposed by the learned potential PET-MAD, and its Berry phases (12 atoms): 63 s on 8 vCPUs (AMD EPYC).", "PBEsol relaxations and elastic bands of a clean wall in our DFT code, with starts or steps proposed by the learned potential PET-MAD and a rough term for long-range fields (120 atoms): 3,855 s on 16 vCPUs (AMD EPYC).", "PBEsol relaxation of a clean wall in our DFT code, with starts or steps proposed by the learned potential PET-MAD, 2 runs (120 atoms): 154 to 192 s each on 16 vCPUs (AMD EPYC).", "PBEsol elastic band of a clean wall in our DFT code, with starts or steps proposed by the learned potential PET-MAD and a rough term for long-range fields (120 atoms): 2,317 s on 16 vCPUs (AMD EPYC).", "PBEsol single points in our DFT code, with a search for lower electronic states (120 atoms): 222 s on 16 vCPUs (AMD EPYC)."]}